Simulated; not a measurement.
{"title": "SiH₂Cl₂(g) → SiHCl₂* + H*, at neighbouring atoms of two dimers in one row (bare Si and bare Si) on Si(001)-2×1", "sort": "dissociative adsorption", "process": "epitaxy on Si from the vapour, or its doping, pretreatment or contamination", "equation": "SiH₂Cl₂(g) → SiHCl₂* + H*", "surface": "Si(001)-2×1: rows of dimers, eight to a cell. It is clean. The site is neighbouring atoms of two dimers in one row (Si and Si), which are bare. In the equation, * marks a group on the surface.", "molecules": ["dichlorosilane"], "series": [{"series": "dissociative adsorption, as the reaction changes (crystal: Si; face: (001)-2×1; cover of the other sites: none; at neighbouring atoms of two dimers in one row (bare Si and bare Si))", "what_changes": "the reaction", "here": "SiH₂Cl₂(g) → SiHCl₂* + H*"}, {"series": "dissociative adsorption, as the site changes (reaction: SiH₂Cl₂(g) → SiHCl₂* + H*; crystal: Si; face: (001)-2×1; cover of the other sites: none)", "what_changes": "the site", "here": "at neighbouring atoms of two dimers in one row (bare Si and bare Si)"}, {"series": "dissociative adsorption, as the crystal changes (reaction: SiH₂Cl₂(g) → SiHCl₂* + H*; face: (001)-2×1; cover of the other sites: none; site: neighbouring atoms of two dimers in one row)", "what_changes": "the crystal", "here": "Si, at neighbouring atoms of two dimers in one row (bare Si and bare Si)"}, {"series": "dissociative adsorption, as the cover of the other sites changes (reaction: SiH₂Cl₂(g) → SiHCl₂* + H*; crystal: Si; face: (001)-2×1; at neighbouring atoms of two dimers in one row (bare Si and bare Si))", "what_changes": "the cover of the other sites", "here": "none"}, {"series": "dissociative adsorption, as the site's atoms change (reaction: SiH₂Cl₂(g) → SiHCl₂* + H*; crystal: Si; face: (001)-2×1; cover of the other sites: none; site: neighbouring atoms of two dimers in one row)", "what_changes": "the site's atoms", "here": "at neighbouring atoms of two dimers in one row (bare Si and bare Si)"}], "method": {"slab": "The slab has 7 atomic layers, and was built at the bulk's r²SCAN+rVV10 lattice constants. Its lowest two layers are held, as is the underside's ending of H. The top's reconstruction and cover were chosen, and weren't tested against others. For this record DFT relaxed all but the 64 held atoms of the slab's 144 (Si₁₁₂H₃₂), in a periodic cell of 15.37 by 15.37 Å at 90° (2.36 nm²) that is 25 Å high.", "dft": "Plane-wave PAW DFT in our DFT code, with a cutoff of 510 eV (around which the plane waves fade out), the single k-point (0.25, 0.25), Gaussian smearing of 0.02 eV and a dipole correction. Each gas is one molecule in a box, at the same cutoff. Structures were converged on r²SCAN+rVV10's own forces, to 0.03 eV/Å unless a doubt says otherwise, by our optimiser, in which a learned potential only chooses the next point. Each energy is then a single point with a search for lower electronic states, magnetic ones included. The values in HSE06-D3(BJ), rev-vdW-DF2 and RPBE are such single points on r²SCAN+rVV10's structures, and not those methods' own minima or saddles. RPBE has no dispersion term, so can put a state that dispersion binds, as it does a large adsorbed molecule, far too high.", "search": "Paths were searched with the potential PET-MAD (PET-MAD-S 1.6, learned from r²SCAN without spin), with D3(BJ) added. From 2 choices of reacting atoms it relaxed 112 poses with the bonds half made, tried to climb from 22 of them to saddles, and drove the bonds from 10 other starts, and found 13 paths, repeats included. 4 of the lowest paths were then tried in DFT. The record gives one that runs downhill from the gas if there is one, and otherwise the lowest, preferring those without side reactions. Each saddle has a negative curvature in DFT, and was followed down on both sides. A lower path, or another reaction altogether, may exist. Any barrier between the gas and the path's start wasn't searched for in DFT.", "zero_point_terms": "They are harmonic, from the vibrations of 12 atoms at and around the reacting bonds, with all the others held. Each is for r²SCAN+rVV10's own states, and needn't suit a method whose value is between others.", "warnings": "The optimiser's points go through the program's interface for dynamics, which can warn of a trajectory's energy whenever the search jumps to an unrelated structure. A real change of electronic state at a given structure shows against its single point, and is then listed as a doubt."}, "known_errors": ["This sort of step missed our check against measurements. Against 3 measured activation energies of hydrides' and HCl's sticking on Si(001) and Ge(001), with zero-point terms added and the lowest of our mechanisms for each, r²SCAN+rVV10 was off by 0.33 eV on average (98% of their mean size), and too low in each. On the same structures the error was 0.26 eV (77%) in HSE06-D3(BJ), 0.21 eV (62%) in rev-vdW-DF2, 0.19 eV (57%) in RPBE. An apparent activation energy of sticking is only a rough measure of the saddle's energy from the gas.", "In 94 random steps of this kind, a second search with two to four times the tries found a path more than 0.1 eV lower, or one with no barrier, in 6, where barriers averaged 1.0 eV. Six slower ones hadn't ended, and neither search can find a mechanism that wasn't among its routes.", "On our structures, mostly of non-metals, VASP's single points repeated 133 of r²SCAN+rVV10's barriers to 0.008 eV on average (1% of their mean size), and 159 reaction energies to 0.012 eV (1%). A finer k-mesh moved such values by under 0.01 eV on average (under 1%), and by 0.17 eV at most.", "Energies are electronic ones, extrapolated to no smearing, with no zero-point, thermal or entropy terms and no spin–orbit coupling. They hold for this slab and coverage, and the slab's size wasn't varied for this case."], "doubts": ["Some of these results are doubtful; see the notes after them."], "reacting_bonds": {"site_and_mechanism": "SiHCl₂ goes to a surface Si atom and H to the other", "bonds_to_form": ["Si145–Si11", "H148–Si15"], "bonds_to_break": ["Si145–H148"]}, "outcome": "One saddle was found on the path.", "values": [{"quantity": "barrier"}, {"quantity": "saddle's energy from the gas"}, {"quantity": "reverse barrier"}, {"quantity": "largest rise"}, {"quantity": "adsorption energy", "definition": "The energy of the adsorbed complex less that of the reactants apart. It's negative where the gas binds, before it reacts. Only places near the reacting sites were searched.", "eV": {"r²SCAN+rVV10": -0.49, "HSE06-D3(BJ)": -0.69, "rev-vdW-DF2": -0.49, "RPBE": 0.27}, "agreement": "The slab's 3 methods with dispersion agree on the sign, and span 0.20 eV, or 41% of r²SCAN+rVV10's value. RPBE, without dispersion, has the opposite sign to r²SCAN+rVV10.", "zero_point_term_to_add_eV": {"r²SCAN+rVV10": -0.01}}, {"quantity": "reaction energy", "definition": "The energy of the path's end less that of the reactants apart. It's negative where the step releases energy. The product is the minimum in which this path ends, and may not be the lowest.", "eV": {"r²SCAN+rVV10": -2.25, "HSE06-D3(BJ)": -2.33, "rev-vdW-DF2": -1.87, "RPBE": -1.33}, "agreement": "The slab's 3 methods with dispersion agree on the sign, and span 0.46 eV, or 20% of r²SCAN+rVV10's value. RPBE, without dispersion, has the same sign as r²SCAN+rVV10.", "zero_point_term_to_add_eV": {"r²SCAN+rVV10": 0.02}}, {"quantity": "reaction energy to the lowest product found", "definition": "The same equation's energy, to the lowest product of a separate search over sites and conformers, which a learned potential proposed and DFT relaxed. No path to that product was calculated. This case's series take this value. Its route or site, before it relaxed: SiHCl₂ goes to a surface Si atom and H to the other. In it Si11 is bonded to Si145, Si23, Si27 and Si12; Si15 is bonded to H148, Si27, Si31 and Si16; Si145 is bonded to H149, Cl147, Cl146 and Si11; H148 is bonded to Si15. It's the lower of the two in r²SCAN+rVV10, but in RPBE the product of the plain reaction energy lies lower.", "eV": {"r²SCAN+rVV10": -2.36, "HSE06-D3(BJ)": -2.45, "rev-vdW-DF2": -1.97, "RPBE": -1.3}, "agreement": "The slab's 3 methods with dispersion agree on the sign, and span 0.48 eV, or 20% of r²SCAN+rVV10's value. RPBE, without dispersion, has the same sign as r²SCAN+rVV10."}], "notes": ["HSE06-D3(BJ)'s values are less sure, since the program warned of the surface before the step, the saddle, the path's end and the adsorbed complex (dispersion reference change)."], "states": {"about": "All of these are r²SCAN+rVV10's, unless a key names another method. An atom's number is its place in the cell, and a bonded neighbour is any atom within about 1.3 times the sum of the covalent radii, which at a saddle can be a mere contact. Energies count from the surface before the step, with any arriving gas far away. An imaginary wavenumber is from DFT's curvature along a direction that the optimiser's model gave, so its size is a lower limit. Stiff vibrations are the harmonic ones above 1300 cm⁻¹, of the atoms around the reacting bonds alone. Bader's charges are left out where their basins were doubtful, and on a slab with covalent bonds between like atoms, where their signs can mislead. Löwdin's are on another scale, and are too positive by the electrons that their orbitals miss, as their mean shows. Atoms' moments are Hirshfeld's. A slab's gap and edges are those of the whole thin slab at its k-points, surface states and underside included, so they aren't the material's own. Those points omit Γ, so they can overstate even the slab's gap, and serve only to compare states. Where a molecule has no bound empty level, its LUMO is a state of its box. The dipole is the whole cell's, and is positive where its positive end is on top.", "in_order": [{"state": "the surface before the step", "is": "a minimum", "bonded_neighbours_Å": {"Si11": "Si12 2.34, Si23 2.39, Si27 2.39", "Si15": "Si27 2.33, Si31 2.33, Si16 2.34"}, "loewdin_charges_e": {"Si11": -0.12, "Si15": 0.24, "mean of all atoms": 0.04}, "gap_eV": {"r²SCAN+rVV10": 0.58, "HSE06-D3(BJ)": 0.96}, "band_edges_from_the_vacuum_eV": {"r²SCAN+rVV10": {"highest_filled": -5.34, "lowest_empty": -4.76}, "HSE06-D3(BJ)": {"highest_filled": -5.51, "lowest_empty": -4.55}}, "dipole_e_Å": -0.33}, {"state": "the arriving gas", "is": "a molecule of SiH₂Cl₂", "lengths_Å": {"Si145–H148": 1.47}, "stiff_vibrations_per_cm": [2268, 2280], "bonded_neighbours_Å": {"Si145": "H148 1.47, H149 1.47, Cl146 2.04, Cl147 2.04", "H148": "Si145 1.47"}, "loewdin_charges_e": {"Si145": 0.97, "H148": -0.08, "mean of all atoms": 0.07}, "homo_lumo_gap_eV": {"r²SCAN+rVV10": 7.38, "HSE06-D3(BJ)": 8.03}}, {"state": "the adsorbed complex", "is": "a minimum off the path, the lowest that was found with the gas whole, which may lie at another site", "energy_eV": -0.49, "lengths_Å": {"Si145–H148": 1.52, "H148–Si11": 1.97, "Si145–Si11": 3.42}, "stiff_vibrations_per_cm": [1923, 2279], "bonded_neighbours_Å": {"Si11": "Si23 2.34, Si27 2.34, Si12 2.38", "Si145": "H149 1.47, H148 1.52, Cl146 2.03, Cl147 2.03", "H148": "Si145 1.52"}, "loewdin_charges_e": {"Si11": 0.23, "Si145": 1.0, "H148": -0.13, "mean of all atoms": 0.04}, "gap_eV": {"r²SCAN+rVV10": 0.67, "HSE06-D3(BJ)": 1.05}, "dipole_e_Å": 0.0}, {"state": "the path's start", "is": "a minimum", "energy_eV": -0.42, "lengths_Å": {"Si145–Si11": 4.26, "H148–Si15": 1.86, "Si145–H148": 1.53}}, {"state": "the saddle", "is": "a saddle", "energy_eV": -0.13, "lengths_Å": {"Si145–Si11": 2.79, "H148–Si15": 1.83, "Si145–H148": 1.6}, "angles_deg": {"H148–Si145–Si11": 74, "Si145–H148–Si15": 150}, "imaginary_wavenumber_per_cm": 67, "stiff_vibrations_per_cm": [1490, 2180], "bonded_neighbours_Å": {"Si11": "Si27 2.35, Si12 2.37, Si23 2.40, Si145 2.79", "Si15": "H148 1.83, Si27 2.34, Si31 2.38, Si16 2.42", "Si145": "H149 1.48, H148 1.60, Cl146 2.06, Cl147 2.09, Si11 2.79", "H148": "Si145 1.60, Si15 1.83"}, "loewdin_charges_e": {"Si11": -0.08, "Si15": 0.23, "Si145": 0.85, "H148": -0.1, "mean of all atoms": 0.04}, "gap_eV": {"r²SCAN+rVV10": 0.58, "HSE06-D3(BJ)": 0.95}, "dipole_e_Å": -0.59}, {"state": "the path's end", "is": "a minimum", "energy_eV": -2.25, "lengths_Å": {"Si145–Si11": 2.33, "H148–Si15": 1.49, "Si145–H148": 4.12}, "stiff_vibrations_per_cm": [2173, 2209], "bonded_neighbours_Å": {"Si11": "Si145 2.33, Si23 2.35, Si27 2.36, Si12 2.39", "Si15": "H148 1.49, Si27 2.36, Si31 2.36, Si16 2.40", "Si145": "H149 1.48, Cl147 2.05, Cl146 2.06, Si11 2.33", "H148": "Si15 1.49"}, "loewdin_charges_e": {"Si11": 0.0, "Si15": 0.17, "Si145": 0.81, "H148": -0.04, "mean of all atoms": 0.04}, "moments_muB": {"cell": 0.0, "Si16": 0.56, "Si12": -0.56}, "gap_eV": {"r²SCAN+rVV10": 0.59, "HSE06-D3(BJ)": 0.96}, "dipole_e_Å": -0.38}]}, "structures": {"about": "Positions in Å of the reacting groups and the atoms that hold them, with the vacuum along +z. The slab is periodic in its plane, so two bonded atoms may be printed a cell apart. The minima and saddles are r²SCAN+rVV10's.", "the path's start": "Si11 8.31 7.71 15.26; Si12 10.54 7.70 14.53; Si15 8.65 11.53 14.65; Si16 10.95 11.53 15.30; Si23 7.79 5.88 13.81; Si27 7.82 9.51 13.77; Si31 7.80 13.55 13.81; Si145 6.73 11.20 17.13; Cl146 7.20 10.27 18.86; Cl147 5.96 13.04 17.44; H148 8.06 11.44 16.41; H149 5.84 10.38 16.29", "the saddle": "Si11 8.33 7.85 15.10; Si12 10.63 7.73 14.53; Si15 8.60 11.43 14.74; Si16 10.95 11.49 15.31; Si23 7.75 5.89 13.85; Si27 7.82 9.56 13.58; Si31 7.79 13.49 13.89; Si145 7.15 9.50 17.01; Cl146 7.62 8.23 18.56; Cl147 6.45 11.17 18.05; H148 8.19 10.42 16.22; H149 5.94 9.14 16.23", "the path's end": "Si11 8.43 7.68 14.94; Si12 10.82 7.66 14.92; Si15 8.36 11.55 14.99; Si16 10.76 11.53 14.94; Si23 7.79 5.78 13.71; Si27 7.78 9.62 13.77; Si31 7.80 13.51 13.80; Si145 7.54 7.49 17.08; Cl146 7.87 5.58 17.76; Cl147 8.42 8.83 18.35; H148 7.85 11.54 16.39; H149 6.07 7.72 17.14"}, "notes_on_the_results": {"doubts": ["The program warned of the lowest product in HSE06-D3(BJ) (dispersion reference change).", "A lower electronic state turned up at the path's end, and was relaxed there. The path itself was followed in a higher one."]}, "run_times": ["relaxations with the learned potential PET-MAD and D3(BJ) (144 atoms): 34 s on 8 vCPUs (AMD EPYC).", "r²SCAN+rVV10 relaxation in our DFT code, with the learned potential PET-MAD choosing the steps, 18 runs (144 to 149 atoms): 44 to 500 s each on 16 vCPUs (AMD EPYC, Intel Xeon).", "r²SCAN+rVV10 single point in our DFT code, with a search for lower electronic states, 21 runs (144 to 149 atoms): 110 to 895 s each on 16 vCPUs (AMD EPYC, AMD EPYC 9755).", "search for the step's paths with the learned potential PET-MAD and D3(BJ) (149 atoms): 2,164 s on 16 vCPUs (Intel Xeon).", "r²SCAN+rVV10 relaxation of a molecule in our DFT code, with the learned potential PET-MAD choosing the steps (5 atoms): 17 s on 8 vCPUs (AMD EPYC).", "r²SCAN+rVV10 single point of a molecule in our DFT code, with a search for lower electronic states (5 atoms): 21 s on 8 vCPUs (AMD EPYC).", "r²SCAN+rVV10 search for saddles and their ends in our DFT code, with the learned potential PET-MAD choosing the steps (149 atoms): 1,238 s on 16 vCPUs (AMD EPYC).", "search for the lowest product with the learned potential PET-MAD and D3(BJ) (149 atoms): 577 s on 16 vCPUs (AMD EPYC).", "rev-vdW-DF2 single point in our DFT code, with a search for lower electronic states, 2 runs (144 to 149 atoms): 54 to 299 s each on 16 vCPUs (AMD EPYC, AMD EPYC 9755).", "RPBE single point in our DFT code, with a search for lower electronic states, 2 runs (144 to 149 atoms): 43 to 222 s each on 16 vCPUs (AMD EPYC, AMD EPYC 9755).", "HSE06-D3(BJ) single point in our DFT code, with a search for lower electronic states (149 atoms): 24 s on one H100.", "rev-vdW-DF2 single point of a molecule in our DFT code, with a search for lower electronic states (5 atoms): 11 s on 8 vCPUs (AMD EPYC).", "RPBE single point of a molecule in our DFT code, with a search for lower electronic states (5 atoms): 7 s on 8 vCPUs (AMD EPYC).", "HSE06-D3(BJ) single point of a molecule in our DFT code, with a search for lower electronic states (5 atoms): 16 s on 8 vCPUs (AMD EPYC).", "HSE06-D3(BJ) single point in our DFT code, with a search for lower electronic states (144 atoms): 22 s on one H200.", "rev-vdW-DF2 single points on 3 structures in our DFT code, with a search for lower electronic states (149 atoms): 376 s on 16 vCPUs (AMD EPYC).", "RPBE single points on 3 structures in our DFT code, with a search for lower electronic states (149 atoms): 218 s on 16 vCPUs (AMD EPYC).", "HSE06-D3(BJ) single points on 3 structures in our DFT code, with a search for lower electronic states (149 atoms): 68 s on one H100.", "r²SCAN+rVV10 force constants by finite differences in our DFT code, 4 runs (144 to 149 atoms): 349 to 2,212 s each on 16 vCPUs (AMD EPYC, Intel Xeon).", "r²SCAN+rVV10 force constants by finite differences in our DFT code (5 atoms): 58 s on 8 vCPUs (AMD EPYC)."]}